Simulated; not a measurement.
{"formula": "Cs5GaBr6", "space_group": "C2/m", "property": "orbital make-up of the electronic states", "method": {"name": "r²SCAN+rVV10, with Löwdin's projections of the states", "program": "our DFT code", "known_error": "In our tests on 61 crystals, our DFT code and VASP agreed within 0.05 eV on a centre and 1 point on a share nine times in ten, but another choice of orbitals often changes a share by 10 to 60% of itself, and typically moves a centre by 0.1 eV, or by 0.3 for an early metal's d and 0.7 for a metal's p."}, "notes": ["Our DFT code projects the states on free atoms' orbitals, made orthogonal by Löwdin's method, and our own script averages over energy, so counts and shares are approximate.", "A shell's centre is the mean energy of the middle 80% of its filled states, over all its element's atoms, and its marks are the means around their 10% and 90% points. Its count includes its share of the bonds, so a formally empty shell has one too.", "Energies are from the valence-band top, and states are counted down to −17 eV. A shell may have gaps between its marks, so its centre is a mean and needn't be a level. Weight in a distant band can pull a mark far out, and the centre too.", "The shares of the highest filled and the lowest empty state are means over any states that are degenerate with them. Those within 0.3 eV can differ, since a flatter band nearby can outweigh that state.", "The empty d shell of Cs isn't projected on, so the other atoms' shares take in part of that weight.", "These states are calculated without spin–orbit coupling, which would split Br 4p and Cs 5p.", "The remaining notes are on the crystal's structure and ground state.", "The gap of a halide in r²SCAN+rVV10 is typically 25 to 35% too narrow, by our tests."], "caution": "Some of these results are doubtful; see the notes after them.", "structure": {"cell": {"a": 8.655, "b": 14.95, "c": 8.624, "beta": 109.61}, "sites": [["Cs", "2a", 0, 0, 0], ["Cs", "4g", 0, 0.3266, 0], ["Cs", "4h", 0, 0.1645, 0.5], ["Ga", "2d", 0, 0.5, 0.5], ["Br", "4i", 0.2739, 0, 0.7405], ["Br", "8j", 0.2304, 0.3461, 0.7324]], "relaxed_in": "r²SCAN+rVV10", "starting_structure": "a calculated one from the Alexandria database"}, "values": {"filled_shells": {"Cs 5p": {"electrons_per_atom": 6.0, "centre_eV": -7.1, "lower_mark_eV": -7.3, "upper_mark_eV": -6.9}, "Ga 4s": {"electrons_per_atom": 2.0, "centre_eV": -2.71, "lower_mark_eV": -3.7, "upper_mark_eV": 0.0}, "Ga 4p": {"electrons_per_atom": 0.8, "centre_eV": null, "lower_mark_eV": null, "upper_mark_eV": -1.3}, "Br 4p": {"electrons_per_atom": 5.7, "centre_eV": -1.16, "lower_mark_eV": -1.8, "upper_mark_eV": -0.8}}, "shares_within_0.3_eV_of_the_valence_band_top_percent": {"Br 4p": 66, "Ga 4s": 31, "the rest": 4}, "shares_within_0.3_eV_of_the_conduction_band_bottom_percent": {"Ga 4p": 52, "Br 4p": 7, "the rest": 41}, "shares_of_the_highest_filled_state_percent": {"Br 4p": 67, "Ga 4s": 30, "the rest": 3}, "shares_of_the_lowest_empty_state_percent": {"Ga 4p": 45, "Br 4p": 7, "the rest": 48}}, "ground_state": {"method": "r²SCAN+rVV10", "program": "our DFT code", "energy_above_hull_meV_per_atom": 103, "magnetic_order": "none"}, "notes_on_the_results": {"notes": ["Part of Ga 4p lies far down, among the s bands, which pull its lower mark down to −13.3 eV, and can pull its centre too, which comes out at −2.77 eV, so neither is given as a value.", "The highest energy at which Cs 5p holds most of the states is −6.91 eV, and the next band begins 3.15 eV above that.", "The rest of the states lies in shells that aren't named, such as most elements' outer s, or in no orbital, as between the atoms. At the conduction-band bottom it is so large that the named shells are a poor description. Most metals' empty p shells aren't projected on, so their neighbours' counts and shares take in part of that weight."]}, "run_times": {"this_property": ["Our DFT code, r²SCAN+rVV10 single point with density of states (12 atoms, 48 k-points, 448-point k-mesh for the density of states): 38 s on 16 vCPUs (Intel Xeon)."]}}